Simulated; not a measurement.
{"formula": "BaNbRhAs2", "space_group": "I-4m2", "property": "optical response and colour of a metal", "method": {"name": "r²SCAN", "program": "dft", "known_error": "In our tests on 21 metals, its reflectance near 633 nm missed the measured one by 4 percentage points in the median, but by 19 to 28 in copper, TiN and AuAl₂, and in an earlier test by 38 in VN."}, "notes": ["The spectrum is that of independent particles, without local fields or spin–orbit coupling. The free electrons' damping isn't calculated, but taken as 0.1 eV. The transitions between bands are smeared by 0.1 eV, and their lifetimes, which would smooth peaks and dips, are left out.", "A reflectance is a flat surface's at normal incidence, and the colour is that of its mirror reflection in daylight. They and ε are means over polarisations. The film is free-standing and has that mean ε, and the sunlight is AM1.5G. The sphere is far smaller than the wavelength, and a value for a range is a mean over photon energy. The dip is the lowest clear local minimum from 390 to 750 nm, and its place is only rough.", "The lowest plasmon is taken as the first energy at which ε₁ rises through zero with an ε₂ under 2, or under 5 if that zero is sharp. The strongest peak of energy loss can lie far higher. Over 8 eV ε₁ often grazes zero, so the plasmon can be many eV wide, and another zero could have counted. Its energy hasn't been tested against measurement."], "values": {"unscreened_plasma_energy_of_free_electrons_eV": 1.95, "least_unscreened_plasma_energy_over_polarisations_eV": 1.29, "polarisation_of_plasmon_and_onset": "across c", "lowest_plasmon_eV": 12.37, "interband_onset_eV": null, "reflectance_percent": {"450 nm": 40, "550 nm": 47, "633 nm": 39, "650 nm": 37}, "permittivity_at_633_nm": {"ε1": 14, "ε2": 10}, "dip_in_reflectance": {"wavelength_nm": 700, "reflectance_percent": 34}, "interband_ε2": {"0.5 eV": 21, "0.75 eV": 12, "1 eV": 14, "1.25 eV": 15, "1.5 eV": 15, "2 eV": 12, "3 eV": 12, "5 eV": 7.7}, "colour_CIELAB": {"L*": 73, "a*": -5, "b*": 4, "C*": 7}, "sunlight_absorbed_by_an_opaque_piece_percent": 58, "daylight_through_a_10_nm_film_percent": 26, "width_of_hyperbolic_range_eV": 0.0, "absorption_of_a_small_sphere_in_water_um2_per_um3": {"400 to 700 nm": 13, "700 to 1350 nm": 5.6}, "mean_interband_ε2_from_800_to_2500_nm": 14}, "structure": {"cell": {"a": 4.099, "c": 13.585}, "sites": [["Ba", "2a", 0, 0, 0], ["Nb", "2c", 0, 0.5, 0.25], ["Rh", "2d", 0, 0.5, 0.75], ["As", "4e", 0, 0, 0.3618]], "relaxed_in": "r²SCAN", "starting_structure": "a calculated one from the Alexandria database"}, "ground_state": {"method": "r²SCAN", "program": "dft", "energy_above_hull_meV_per_atom": 25, "magnetic_order": "none"}, "notes_on_the_results": {"notes": ["The free electrons' plasma energy is 1.95 eV (2.2 across c and 1.3 along c). The plasmon is given for light polarised across c, where the crystal conducts best. That polarisation's ε₁ first rises through zero at 0.61 eV, but with an ε₂ of 19 that is too damped to count as a plasmon. The lowest zero that is sharp, or has little loss, is the plasmon at 12.37 eV.", "Up to 8 eV, the mean ε₂ of the transitions between bands has local peaks of 16 at 1.3 eV, 18 at 2.2 eV and 9.3 at 5.3 eV. For light polarised across c, the ε₂ of the transitions between bands is already over 1 at 0.3 eV, the lowest energy that is looked at, so no onset is given. A clear window, in which it stays under 1 just above the plasmon, is looked for only where the plasmon lies under 5 eV.", "At 633 nm, depending on the polarisation, it reflects 42% across c and 34% along c, a contrast of 7 points by the unrounded values.", "Between 0.5 and 5 eV, a small sphere of it in water absorbs with its most prominent peak at 4.20 eV, where its cross-section for each volume is 36 μm² per μm³ and ε is 0.67 + 7.3i for the polarisation that absorbs most. By 5 eV that cross-section has risen further, to 47. The sphere's plasmon needs ε₁ near −3.5 and a small ε₂.", "From 6.49 eV to 7.69 eV, ε₁ is negative for one polarisation and positive for another, and that is the widest of several such stretches. But to count as hyperbolic it has to be larger in size than ε₂ in both, and no such range is 0.05 eV wide. Within that stretch it comes nearest at 6.84 eV, where ε is 1.0 + 5.5i across c and −2.2 + 6.0i along c."]}, "run_times": {"this_property": ["r²SCAN single point with independent-particle optics (5 atoms, 512 k-points, 84 bands, k·p interpolation between the k-points): 63 s on 4 vCPUs (AMD EPYC)."]}}